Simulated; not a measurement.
{"formula": "Li4Sc3PuSe8", "space_group": "R-3m", "property": "orbital make-up of the electronic states", "method": {"name": "r²SCAN, with Löwdin's projections of the states", "program": "our DFT code", "known_error": "In our tests on 61 crystals, our DFT code and VASP agreed within 0.05 eV on a centre and 1 point on a share nine times in ten, but another choice of orbitals often changes a share by 10 to 60% of itself, and typically moves a centre by 0.1 eV, or by 0.3 for an early metal's d and 0.7 for a metal's p."}, "notes": ["Our DFT code projects the states on free atoms' orbitals, made orthogonal by Löwdin's method, and our own script averages over energy, so counts and shares are approximate.", "A shell's centre is the mean energy of the middle 80% of its filled states, over all its element's atoms, and its marks are the means around their 10% and 90% points. Its count includes its share of the bonds, so a formally empty shell has one too.", "In reality the 5f states of Pu are much changed by spin–orbit coupling and by correlation, which are left out, so their figures are only a rough guide.", "The shares of the highest filled and the lowest empty state are means over any states that are degenerate with them. Those within 0.3 eV can differ, since a flatter band nearby can outweigh that state.", "The rest of the states lies in shells that aren't named, such as most elements' outer s, or in no orbital, as between the atoms. Most metals' empty p shells aren't projected on, so their neighbours' counts and shares take in part of that weight.", "The d shells of Sc and Pu are wide enough to take in part of the neighbours' states, so their weight in the filled states can be too high.", "These states are calculated without spin–orbit coupling, which would split Se 4p.", "The remaining notes are on the crystal's structure and ground state.", "A partly filled 5f shell has several states in r²SCAN, and a calculation can end in one that is up to 0.1 eV per atom above the lowest, with another gap and another ranking of the magnetic orders.", "r²SCAN puts the filled 5f levels of plutonium too high and the empty ones too low, so the real gap may be much wider than r²SCAN's.", "With spin–orbit coupling a gap in r²SCAN is usually too narrow, so it needn't be nearer the real one than the gap without.", "r²SCAN can choose the wrong magnetic order, or give one to a crystal that really has none."], "caution": "The crystal's structure or ground state is in some doubt; see the notes after the results.", "structure": {"cell": {"a": 7.886, "c": 19.246}, "sites": [["Li", "3a", 0, 0, 0], ["Li", "9e", 0.5, 0, 0], ["Sc", "9d", 0.5, 0, 0.5], ["Pu", "3b", 0, 0, 0.5], ["Se", "6c", 0, 0, 0.2464], ["Se", "18h", 0.1589, 0.8411, 0.0846]], "relaxed_in": "r²SCAN", "starting_structure": "a calculated one from the Alexandria database"}, "values": {"filled_shells": {"Sc 3d": {"electrons_per_atom": 1.6, "centre_eV": null, "lower_mark_eV": null, "upper_mark_eV": -1.9}, "Pu 6d": {"electrons_per_atom": 2.2, "centre_eV": null, "lower_mark_eV": null, "upper_mark_eV": -2.2}, "Pu 5f": {"electrons_per_atom": 5.3, "centre_eV": -0.72, "lower_mark_eV": -2.2, "upper_mark_eV": -0.2}, "Se 4p": {"electrons_per_atom": 4.8, "centre_eV": -2.94, "lower_mark_eV": -4.4, "upper_mark_eV": -1.7}}, "shares_within_0.3_eV_of_the_valence_band_top_percent": {"Pu 5f": 90, "Se 4p": 7, "Sc 3d": 2, "the rest": 1}, "shares_within_0.3_eV_of_the_conduction_band_bottom_percent": {"Pu 5f": 68, "Sc 3d": 20, "Se 4p": 7, "Pu 6d": 3, "the rest": 3}, "shares_of_the_highest_filled_state_percent": {"Pu 5f": 51, "Se 4p": 47, "the rest": 2}, "shares_of_the_lowest_empty_state_percent": {"Sc 3d": 72, "Pu 6d": 13, "Se 4p": 7, "the rest": 7}, "other_spins_edge_below_the_valence_band_top_eV": 0.95, "other_spins_edge_above_the_conduction_band_bottom_eV": 0.1, "top_and_bottom_have_opposite_spins": false}, "ground_state": {"method": "r²SCAN", "program": "our DFT code", "energy_above_hull_meV_per_atom": 15, "magnetic_order": "ferromagnetic", "kind_of_order_is_decided_in_this_method": false}, "notes_on_the_results": {"notes": ["Part of Sc 3d lies far down, among the s bands, which pull its lower mark down to −8.6 eV, and can pull its centre too, which comes out at −3.10 eV, so neither is given as a value.", "Part of Pu 6d lies far down, among the s bands, which pull its lower mark down to −13.1 eV, and can pull its centre too, which comes out at −5.17 eV, so neither is given as a value.", "Energies are from the valence-band top, and states are counted down to −12 eV, or −17 for Sc 3d, Pu 6d and Se 4p. A shell may have gaps between its marks, so its centre is a mean and needn't be a level. Weight in a distant band can pull a mark far out, and the centre too.", "The remaining notes are on the crystal's structure and ground state.", "The ground state's moments on plutonium are the spins alone, without the orbital moments that spin–orbit coupling brings. The real moments on plutonium, and their order, may be quite different, or they may vanish.", "The magnetic order is undecided, since the lowest states are too close to rank with confidence."]}, "run_times": {"this_property": ["Our DFT code, r²SCAN single point with density of states (16 atoms, 5×5×5 k-mesh, 9×9×9 k-mesh for the density of states, spin-polarised): 4.2 min on 16 vCPUs (Intel Xeon)."]}}